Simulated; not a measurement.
{"material": "amorphous Sn₇₉W₁₃Ga₈ oxide", "nominal_atomic_percent": {"Ga": 2.59, "O": 67.64, "Sn": 25.57, "W": 4.21}, "how_its_cells_were_made": "The learned potential PET-MAD-S 1.6 cooled 6 melts of about 100 atoms (starting temperature 3200 to 3700 K) at 70 to 81 K/ps, with its pressure corrected to DFT's, to 45% of their starting temperature, and then to 300 K in a few ps. VASP, in r²SCAN+rVV10 without spin, then relaxed each glass's atoms and volume at 0 K. Springs kept the hot anions from pairing. So fast a quench leaves more disorder than a real glass has, and the composition may really crystallise or unmix.", "cell": "Number 1 of 6. One cell's values scatter about the glass's.", "atoms_in_the_cell": {"Ga": 2, "O": 67, "Sn": 26, "W": 4}, "structure": {"method": "A learned potential's quench, last relaxed in r²SCAN+rVV10 by our DFT code.", "cubic_cell_side_angstrom": 10.947, "positions_angstrom": {"Ga": [[5.59, 4.36, 4.43], [1.65, 9.07, 4.48]], "O": [[10.57, 3.97, 6.93], [3.4, 8.48, 4.35], [9.94, 3.14, 4.18], [5.59, 8.8, 6.69], [7.49, 7.78, 5.32], [9.9, 6.25, 9.39], [0.6, 1.32, 8.0], [3.74, 3.4, 1.46], [6.44, 0.29, 6.92], [10.6, 0.67, 5.37], [7.7, 10.09, 1.33], [4.53, 0.35, 1.5], [3.2, 9.27, 0.77], [1.04, 3.04, 10.19], [4.56, 5.9, 0.04], [1.4, 5.01, 8.81], [2.95, 6.68, 6.93], [0.17, 5.28, 0.67], [1.74, 7.37, 9.89], [8.81, 3.56, 1.36], [3.98, 1.54, 7.68], [9.2, 0.06, 7.88], [0.47, 6.97, 7.33], [7.98, 5.56, 7.24], [9.68, 8.91, 6.21], [9.59, 3.66, 9.53], [5.88, 9.91, 3.47], [1.93, 10.46, 3.33], [9.58, 5.99, 3.13], [7.84, 2.02, 8.85], [4.1, 1.65, 3.52], [8.4, 2.61, 6.45], [6.07, 3.98, 2.58], [7.0, 1.38, 2.9], [9.88, 6.17, 5.69], [0.4, 10.28, 0.24], [8.78, 8.69, 10.24], [8.08, 10.66, 4.85], [10.66, 7.78, 1.29], [1.57, 9.42, 6.3], [1.67, 5.76, 4.8], [9.74, 1.24, 10.51], [5.43, 10.68, 9.28], [3.81, 3.81, 9.66], [7.52, 4.81, 4.4], [3.88, 0.12, 5.54], [5.64, 2.76, 5.59], [8.7, 8.88, 3.1], [5.26, 5.78, 5.7], [7.49, 6.65, 1.42], [2.58, 1.05, 10.27], [0.17, 9.34, 8.63], [6.29, 1.93, 0.16], [0.34, 7.93, 3.92], [2.21, 7.1, 1.83], [9.64, 0.66, 2.88], [7.81, 8.17, 7.93], [3.68, 3.93, 4.52], [6.84, 4.55, 10.43], [2.46, 3.47, 6.96], [0.93, 1.95, 2.15], [1.8, 4.71, 2.42], [3.14, 9.61, 8.56], [1.63, 2.15, 4.58], [5.42, 6.43, 8.58], [5.83, 3.85, 8.11], [4.53, 6.04, 3.25]], "Sn": [[1.95, 8.12, 8.06], [1.34, 5.2, 6.71], [6.57, 2.23, 7.29], [2.52, 2.55, 8.8], [9.74, 10.28, 9.8], [3.55, 6.56, 4.93], [2.56, 2.99, 3.03], [5.39, 2.18, 1.87], [9.45, 7.07, 7.6], [7.97, 2.82, 10.68], [7.89, 4.97, 2.37], [3.55, 5.54, 1.63], [4.59, 10.42, 7.42], [4.06, 10.6, 10.61], [6.42, 6.89, 6.89], [1.44, 8.49, 0.5], [0.54, 6.29, 2.63], [9.74, 2.25, 7.99], [0.01, 10.44, 6.95], [3.93, 10.51, 3.46], [7.59, 9.61, 6.46], [0.75, 1.33, 0.26], [3.64, 2.2, 5.69], [9.35, 7.68, 4.51], [8.94, 4.41, 5.73], [8.65, 8.21, 1.19]], "W": [[5.3, 4.91, 9.54], [0.0, 4.89, 9.93], [7.5, 10.63, 3.09], [10.77, 1.61, 3.85]]}}, "density": {"method": "The volume that VASP's r²SCAN+rVV10 gave after the learned potential's quench.", "known_error": "It was 4% from the measured density (root mean square) in 45 oxide glasses and dense films.", "g_per_cm3": 6.37}, "thermal_conductivity": {"method": "Calculated by the harmonic theory of Allen and Feldman, in r²SCAN+rVV10 without spin, by our plane-wave PAW DFT code. That relaxed the cell's atoms again at its volume, to 0.003 eV/Å, and found its force constants by perturbation theory, at 500 eV and Γ. They were interpolated to 4×4×4 wavevectors, with the long-ranged forces of the Born charges. A mode's diffusivity sums its couplings to the others by the heat flux, and we gave that sum's delta function a Gaussian's standard deviation of 1.1 meV, which is four spacings of the lower half of the modes. The modes have Bose–Einstein statistics, and the structure is frozen at every temperature. Anharmonicity, the long free paths of sound waves, any electrons' heat and a film's interfaces are left out.", "known_error": "It usually reads low, and it failed its check on films. For about 55 bulk oxide glasses at room temperature, it gave a median 0.8 of the measured value, and 0.65 to 1.1 for eight in ten. About a quarter of those were measured as diffusivities, which we multiplied by our own heat capacities. For 19 oxide and nitride films the median was 0.8 too, but that range was 0.5 to 1.6, and it predicted the changes between one laboratory's films no better than assuming none. In–Zn and In–Ga–Zn oxides read 0.45 to 0.75, and no oxide of Hf or Zr could be checked. Other temperatures are nearly unchecked, and the cold values can be much lower still, as Si₃N₄'s was at 100 K.", "at_300_k_w_per_m_k": 0.689, "along_x_y_and_z_at_300_k_w_per_m_k": [0.675, 0.712, 0.681], "by_temperature_w_per_m_k": {"100 K": 0.383, "150 K": 0.504, "200 K": 0.588, "250 K": 0.647, "300 K": 0.689, "400 K": 0.742, "500 K": 0.771, "600 K": 0.789}}, "dielectric_response": {"method": "Perturbation theory in r²SCAN+rVV10 by our DFT code, on a shifted 2×2×2 mesh, with the ions' part from the harmonic modes at Γ. One soft mode can dominate that part in a cell.", "known_error": "These weren't themselves checked against measurements. In 356 oxide cells both constants were a median 2% above those of a method in VASP, whose static constant erred by about 25% against measured oxides. That one was 1.6 to 1.8 times too high for five of nine films with much La or Zr, and only 0.4 to 0.6 of the four highest measured constants, those of Nb₂O₅, SrTa₂O₆, LaLuO₃ and a bismuth borate.", "electronic_dielectric_constant": 4.11, "static_dielectric_constant": 15.5, "mean_born_charges_e": {"Ga": 3.03, "O": -2.05, "Sn": 4.17, "W": 5.65}}, "run_times": ["r²SCAN+rVV10 relaxation, perturbation theory with a field and Allen–Feldman sums in our DFT code (99 atoms): 606 s on 16 vCPUs (AMD EPYC)."]}